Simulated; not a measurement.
{"material": "amorphous GeMgO₃ on GaN", "family": "amorphous insulators on GaN and silicon carbide", "design": {"channel": "GaN", "host": "Ge", "guest": "Mg", "share": 0.5, "nitrogen": 0}, "what": "band alignment of amorphous GeMgO₃ on GaN(0001)", "method": "The line-up is the mean of 10 stacks in r²SCAN, and the insulator's edges are the median of 6 vibrating cells in dielectric-dependent PBE0. All were quenched with the learned potential PET-MAD. The channel's edges are HSE06's, with spin–orbit coupling. The code is our DFT code, but for the channel's lattice and spin–orbit shift and the permittivity, which are VASP's. The interfaces are abrupt, with no interlayer. A stack has a gap if r²SCAN gives it over 0.3 eV at its one k-point. The others are averaged in, and the barriers are unsound if they are the majority. The optical permittivity is from r²SCAN in VASP.", "check_against_measurements": {"summary": "Barriers for holes were compared with 18 photoemission values from three groups, mostly of simple oxides on GaN. A change of insulator within one group's values was 0.63 eV off, against 1.03 eV for predicting no change, but among the metal oxides alone it was hardly better than predicting no change. Barriers for electrons failed the same check (1.6 eV off, no better than no change), and oxynitrides, the interface's own dipole and the other properties are unchecked.", "properties": {"barrier for holes": {"bar": "missed, with an error in a change of 0.63 eV, where 0.5 was allowed and predicting no change gives 1.03", "least_change_taken_as_resolved": "0.65 eV"}}, "failed": {"barrier for electrons": "an error in a change of 1.63 eV, against a bar of 0.50 and 1.60 for predicting no change"}}, "known_limit": "Against 12 measured cases on GaN and SiC, ten of this method's conduction edges were within about 0.8 eV, as often high as low. MgO's was about 3 eV too low, and that of an oxide of Al and Ti 1.5 eV too high. So a change in the barrier for electrons between insulators was no better than predicting none.", "caveats": ["By our own rule, a cell is partly crystallised if its cations' strongest Bragg peak is over half a perfect crystal's. Glassy ones have 0.15 to 0.4 of it, and some lie between.", "The hybrid's gaps of these glasses can miss those of real films by about 2 eV either way. Silica's is 9.9 eV against a measured 8.9 (Afanas'ev and Stesmans, 2000), and MgO's barriers on GaN are 2.3 eV for holes and 0.1 for electrons, against a measured 1.2 and 2.8 (Supardan and colleagues, 2019)."], "against_photoemission": "This very pair wasn't compared. In the check's MgO on GaN, the insulator's conduction edge over the channel's valence edge is 2.91 eV below one group's measured value, and the barrier for holes is 1.12 eV above one group's measured value. This design may miss by another amount.", "percent_of_stacks_with_a_gap": 100.0, "channel_gap_ev": 3.154, "values": {"electron_barrier_ev": 1.316, "hole_barrier_ev": 1.457, "insulator_gap_ev": 5.927, "density_g_cm3": 3.752, "optical_permittivity": 2.856}, "standard_errors_of_sampling": {"electron_barrier_ev": 0.111, "hole_barrier_ev": 0.127, "insulator_gap_ev": 0.077, "density_g_cm3": 0.013, "optical_permittivity": 0.01}, "partly_crystallised_but_counted_with_the_rest": {"stacks": "0 of 10", "cells_of_the_glass": "0 of 6"}, "definitions": "The barrier for holes is the channel's valence edge less the insulator's, and that for electrons is the insulator's conduction edge less the channel's. By our own rule, the glass's valence edge passes over one filled level for every 20 anions, which in oxides usually puts it 0.2 to 0.7 eV under the highest, and with nitrogen can put it further. Its conduction edge passes over up to as many empty levels that are spread over fewer than ten atoms.", "run_times": ["r²SCAN and HSE06 on the channel's crystal in our DFT code (4 atoms): 11 s on 16 vCPUs (Intel Xeon).", "melt, quench and vibrations of the glass with PET-MAD, 6 runs (120 atoms): 2,277 to 2,876 s each on 4 vCPUs (AMD EPYC).", "r²SCAN relaxation of the glass in our DFT code, 6 runs (120 atoms): 166 to 656 s each on 16 vCPUs (AMD EPYC, Intel Xeon).", "levels of the glass in our DFT code, once with HSE06 and twice with dielectric-dependent PBE0, 6 runs (120 atoms): 335 to 704 s each on 16 vCPUs (AMD EPYC).", "melt and quench of the insulator on the channel with PET-MAD, 10 runs (302 atoms): 1,591 to 2,232 s each on 16 vCPUs (AMD EPYC).", "r²SCAN relaxation of the stack in our DFT code, 10 runs (392 atoms): 380 to 859 s each on 16 vCPUs (AMD EPYC, Intel Xeon)."]}